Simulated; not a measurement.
{"material": "amorphous Ta₈₃Al₁₇ oxide", "nominal_atomic_percent": {"Al": 5.11, "O": 69.97, "Ta": 24.92}, "how_its_cells_were_made": "The learned potential PET-MAD-S 1.6 cooled 6 melts of about 100 atoms (starting temperature 4300 to 4400 K) at 94 to 97 K/ps, with its pressure corrected to DFT's, to 45% of their starting temperature, and then to 300 K in a few ps. VASP, in r²SCAN+rVV10 without spin, then relaxed each glass's atoms and volume at 0 K. Springs kept the hot anions from pairing. So fast a quench leaves more disorder than a real glass has, and the composition may really crystallise or unmix.", "cells": 6, "density": {"method": "The volume that VASP's r²SCAN+rVV10 gave after the learned potential's quench.", "known_error": "It was 4% from the measured density (root mean square) in 45 oxide glasses and dense films.", "g_per_cm3": 6.96}, "thermal_conductivity": {"method": "Calculated by the harmonic theory of Allen and Feldman, in r²SCAN+rVV10 without spin, by our plane-wave PAW DFT code. That relaxed each cell's atoms again at its volume, to 0.003 eV/Å, and found its force constants by perturbation theory, at 500 eV and Γ. They were interpolated to 4×4×4 wavevectors, with the long-ranged forces of the Born charges. A mode's diffusivity sums its couplings to the others by the heat flux, and we gave that sum's delta function a Gaussian's standard deviation of 1.1 to 1.2 meV, which is four spacings of the lower half of the modes. The modes have Bose–Einstein statistics, and the structure is frozen at every temperature. Anharmonicity, the long free paths of sound waves, any electrons' heat and a film's interfaces are left out.", "known_error": "It usually reads low, and it failed its check on films. For about 55 bulk oxide glasses at room temperature, it gave a median 0.8 of the measured value, and 0.65 to 1.1 for eight in ten. About a quarter of those were measured as diffusivities, which we multiplied by our own heat capacities. For 19 oxide and nitride films the median was 0.8 too, but that range was 0.5 to 1.6, and it predicted the changes between one laboratory's films no better than assuming none. In–Zn and In–Ga–Zn oxides read 0.45 to 0.75, and no oxide of Hf or Zr could be checked. Other temperatures are nearly unchecked, and the cold values can be much lower still, as Si₃N₄'s was at 100 K.", "numerical_tests": "In tests on three to fourteen oxide cells each, other k-points, a higher cutoff or HSE06 moved the value at 300 K by under 2%. Twice the atoms moved Al₂O₃'s by 2%, and SiO₂'s by −1 ± 8%. VASP's force constants, with our own sum, agreed within 3% in two cells.", "cautions": ["Some of these results are doubtful; see the notes after them."], "at_300_k_w_per_m_k": 0.664, "its_standard_error_over_the_cells": 0.02, "by_cell_at_300_k_w_per_m_k": {"1": 0.613, "2": 0.607, "3": 0.708, "4": 0.691, "5": 0.69, "6": 0.67}, "thermal_diffusivity_at_300_k_mm2_per_s": 0.305, "by_temperature_w_per_m_k": {"100 K": 0.346, "150 K": 0.465, "200 K": 0.551, "250 K": 0.615, "300 K": 0.664, "400 K": 0.728, "500 K": 0.767, "600 K": 0.792}, "notes_on_the_results": {"cautions": ["In cell 5, some interpolated modes away from Γ are imaginary, and are left out."]}}, "minimum_thermal_conductivity": {"method": "Cahill and Pohl's formula, for comparison, with the speeds of sound from Voigt's averages of VASP's r²SCAN+rVV10 elastic constants. For those a learned potential proposed how the ions follow a strain.", "known_error": "For about 75 oxides and nitrides, the value at 300 K was a median 1.0 times the measured one, and 0.7 to 1.6 for eight in ten. Such cells' Young's moduli average about a fifth under the measured ones, so the speeds are probably a tenth low.", "longitudinal_and_transverse_speeds_km_per_s": [3.95, 2.22], "at_300_k_w_per_m_k": 0.76, "at_high_temperature_w_per_m_k": 0.81}, "thermodynamics": {"method": "Our harmonic sums over the same r²SCAN+rVV10 modes of our DFT code, at constant volume.", "known_error": "They weren't checked against measurements. They leave out anharmonicity, expansion, the glass transition and the configurational entropy.", "heat_capacity_j_per_g_k": {"100 K": 0.132, "150 K": 0.195, "200 K": 0.245, "250 K": 0.283, "300 K": 0.313, "400 K": 0.352, "500 K": 0.376, "600 K": 0.391}, "vibrational_entropy_at_300_k_j_per_k_and_mole_of_atoms": 19.6, "zero_point_energy_mev_per_atom": 74.4}, "vibrations": {"method": "Our sums over the same harmonic r²SCAN+rVV10 modes and Allen–Feldman diffusivities of our DFT code, with the cells pooled. A participation ratio is 1 where all atoms share a mode's energy equally.", "known_error": "They weren't checked against measurements. In four cells of various glasses, VASP's wavenumbers agreed within about 5 cm⁻¹ (root mean square). So small a cell describes the lowest band poorly, and overstates a localised mode's participation ratio.", "columns": ["per cent of the modes", "their mean diffusivity in mm²/s", "per cent of the conductivity at 300 K", "their mean participation ratio at Γ", "per cent of the infrared intensity at Γ, by the Born charges of every cell"], "by_wavenumber_per_cm": {"0 to 100": [10.6, 0.515, 24.5, 0.23, 0.7], "100 to 200": [16.5, 0.327, 23.5, 0.34, 3.9], "200 to 300": [16.0, 0.297, 19.1, 0.39, 11.0], "300 to 400": [13.7, 0.28, 13.8, 0.35, 12.6], "400 to 500": [11.4, 0.173, 6.2, 0.25, 10.6], "500 to 600": [8.3, 0.17, 3.7, 0.17, 13.0], "600 to 700": [8.3, 0.219, 3.9, 0.21, 26.3], "700 to 800": [5.2, 0.243, 2.2, 0.18, 11.8], "800 to 900": [4.1, 0.349, 1.9, 0.22, 5.7], "900 to 1000": [4.8, 0.24, 1.2, 0.15, 3.6], "1000 to 1100": [1.1, 0.091, 0.1, 0.07, 0.8]}}, "dielectric_response": {"method": "Perturbation theory in r²SCAN+rVV10 by our DFT code, on a shifted 2×2×2 mesh, with the ions' part from the harmonic modes at Γ. One soft mode can dominate that part in a cell, so these are medians over every cell.", "known_error": "These weren't themselves checked against measurements. In 356 oxide cells both constants were a median 2% above those of a method in VASP, whose static constant erred by about 25% against measured oxides. That one was 1.6 to 1.8 times too high for five of nine films with much La or Zr, and only 0.4 to 0.6 of the four highest measured constants, those of Nb₂O₅, SrTa₂O₆, LaLuO₃ and a bismuth borate.", "electronic_dielectric_constant": 3.99, "static_dielectric_constant": 17.4, "mean_born_charges_e": {"Al": 3.34, "O": -2.36, "Ta": 5.92}}, "run_times": ["r²SCAN+rVV10 relaxation, perturbation theory with a field and Allen–Feldman sums in our DFT code, 6 runs (100 atoms): 351 to 590 s each on 16 vCPUs (AMD EPYC)."]}